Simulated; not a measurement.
{"formula": "Ti4Nb4Zn", "space_group": "I4/mmm", "property": "plasma frequency and Fermi velocity", "method": {"name": "r²SCAN", "program": "The DFT code and BoltzTraP2 26.3.1", "known_error": "In our tests on 28 metals, its plasma frequencies missed the measured ones by 13% in the median and were mostly too high, most of all in the magnets Fe and FeSn, at 1.7 and 2.6 times the measured."}, "notes": ["BoltzTraP2 interpolated the bands from 150 irreducible k-points. The sums over the Fermi surface are at 300 K, without spin–orbit coupling. The plasma frequency is Drude's, unscreened. All electrons are taken to have one mean free path λ, which isn't calculated. Correlations that make electrons heavier are left out."], "values": {"plasma_frequency_eV": 3.97, "rms_fermi_velocity_1e5_m_per_s": 2.93, "resistivity_times_mean_free_path_1e-16_ohm_m2": 9.77, "lowest_plasma_frequency_eV": 3.0, "highest_plasma_frequency_eV": 5.42, "resistivity_times_mean_free_path_along_best_axis_1e-16_ohm_m2": 5.45, "resistivity_times_mean_free_path_along_worst_axis_1e-16_ohm_m2": 16.2}, "structure": {"cell": {"a": 9.448, "c": 3.419}, "sites": [["Ti", "8h", 0.3362, 0.3362, 0], ["Nb", "8i", 0.33, 0, 0], ["Zn", "2a", 0, 0, 0]], "relaxed_in": "r²SCAN", "starting_structure": "a calculated one from the Alexandria database"}, "ground_state": {"method": "r²SCAN", "program": "dft", "energy_above_hull_meV_per_atom": 27, "magnetic_order": "none"}, "notes_on_the_results": {"notes": ["The plasma frequency is 3.00 eV in the ab plane and 5.42 along c, with a root mean square of 3.97. On their own k-mesh, these sums have 1.19 states per eV and atom at the Fermi level.", "The resistivity times λ is 16.2 × 10⁻¹⁶ Ω m² in the ab plane and 5.45 along c, with a harmonic mean of 9.77."]}, "run_times": {"this_property": ["r²SCAN single point with band energies (9 atoms, 375 k-points, bands at 78 k-points): 15 s on 4 vCPUs (AMD EPYC).", "r²SCAN single point with band energies, 2 runs (9 atoms, 375 k-points): 10 s (bands at 150 k-points) and 12 s (bands at 320 k-points) on 16 vCPUs (AMD EPYC).", "BoltzTraP2, band interpolation and Boltzmann transport, 2 runs (9 atoms, 11 bands): 3 s (78 irreducible k-points) and 4 s (150 irreducible k-points) on 4 vCPUs (AMD EPYC).", "Together these used 7.3 vCPU-minutes."]}}